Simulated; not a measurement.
{"formula": "TlMoO2F3", "space_group": "Imma", "property": "electric field gradients and quadrupole couplings", "method": {"name": "r²SCAN+rVV10", "program": "dft", "known_error": "In our tests on 74 crystals, 83 quadrupole couplings of various elements lay typically 10% from the measured ones, and within 25% four times in five, though small ones can be far off."}, "notes": ["The gradients are for atoms at rest. Vzz is the tensor's principal value of largest size. A coupling is the size of eQVzz/h, for the isotope's tabulated quadrupole moment Q (Stone, IAEA, INDC(NDS)-0833, 2021). A site's number counts its element's sites in the structure's order.", "Spin–orbit coupling is left out, which can move the gradients at and beside Tl. In our tests it moved some heavy elements' by next to nothing, and Bi's in Bi₂Se₃ by over half.", "We haven't compared a gradient at Tl with measurement, so the known error doesn't cover it.", "The remaining notes are on the crystal's structure and ground state.", "In a wide-gap oxide of Ti, V, Nb, Ta, Mo or W, the gap in r²SCAN+rVV10 is typically 0 to 15% below the measured edge of absorption, by our tests."], "values": {"sites": {"Tl": {"Vzz_1e21_V_per_m2": 11.5, "asymmetry": 0.69}, "Mo": {"Vzz_1e21_V_per_m2": -5.97, "asymmetry": 0.2, "isotope": "95Mo", "quadrupole_coupling_size_MHz": 3.18, "highest_NQR_line_MHz": 0.946}, "O": {"Vzz_1e21_V_per_m2": 5.3, "asymmetry": 0.28, "Vzz_axis": "along b", "isotope": "17O", "quadrupole_coupling_size_MHz": 3.28, "highest_NQR_line_MHz": 0.969}, "F1": {"Vzz_1e21_V_per_m2": 10.2, "asymmetry": 0.09}, "F2": {"Vzz_1e21_V_per_m2": 8.18, "asymmetry": 0.07}}}, "structure": {"cell": {"a": 5.433, "b": 6.292, "c": 13.089}, "sites": [["Tl", "4e", 0, 0.25, 0.6342], ["Mo", "4e", 0, 0.25, 0.1238], ["O", "8i", 0.2557, 0.25, 0.4572], ["F", "4c", 0.25, 0.25, 0.25], ["F", "8h", 0, 0.0444, 0.8425]], "relaxed_in": "r²SCAN+rVV10", "starting_structure": "a calculated one from the Open Quantum Materials Database"}, "ground_state": {"method": "r²SCAN+rVV10", "program": "dft", "energy_above_hull_meV_per_atom": 0, "magnetic_order": "none"}, "notes_on_the_results": {"notes": ["By Löwdin's projections, O's p orbital along the axis of Vzz holds 1.47 electrons, and the two across it 1.57 each on average. These counts move charge from anions to cations, so they compare only between sites with like neighbours, and to about 0.03 electron. In our tests an imbalance of under 0.2 electron followed the gradient poorly."]}, "run_times": {"this_property": ["r²SCAN+rVV10 single point with electric field gradients (14 atoms, 160 k-points): 46 s on 4 vCPUs (Intel Xeon).", "r²SCAN+rVV10 single point (14 atoms, 160 k-points): 33 s on 4 vCPUs (Intel Xeon).", "Together these used 5.3 vCPU-minutes."]}}